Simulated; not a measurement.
{"formula": "C14H8CuF4O5", "space_group": "P-1", "property": "magnetic ground state among collinear orders", "method": {"name": "r²SCAN+rVV10", "program": "dft", "known_error": "On insulators without a U in our tests, it told rightly whether a magnet has a net moment or is an antiferromagnet in 124 of 135, missed measured ordered moments by 0.4 μB on average, and gave an order to 9 of 22 that really have none. Its competing phases and elements may have used any of our builds. Put on one zero, their energies agreed within 0.13 meV per atom in nine of ten, but about one magnetic run in fifty ended in another state."}, "notes": ["The moments are spins alone, and a site's is that within a sphere whose radius is about 0.4 of its atom's shortest bond.", "A label such as O1 counts that element's sites, in the structure's order.", "r²SCAN binds monovalent Cu in oxides too weakly against divalent Cu and the metal, by about 0.1 eV for each Cu atom in our test against measurement. So it makes Cu₂O unstable against CuO and Cu, though the real one is stable.", "Without a U, the gap in r²SCAN+rVV10 of a compound with moments on an open d shell can be several times too narrow."], "caution": "Some of these results are doubtful; see the notes after them.", "values": {"magnetic_order": "antiferromagnetic", "kind_of_order_is_decided_in_this_method": true, "net_moment_μB_per_formula_unit": 0.0, "site_moments_μB": {"Cu": [0.67, -0.67], "O1": [0.05, -0.05], "O2": [0.05, -0.05], "O3": [0.05, -0.05], "O4": [0.05, -0.05]}, "list_of_orders": [{"order": "spins opposed in all of the Cu–Cu pairs at 2.52 Å, none at 5.11 Å, none at 9.04 Å and none at 9.42 Å", "energy_meV_per_magnetic_atom": -17.9}, {"order": "spins opposed in all of the Cu–Cu pairs at 2.52 Å, none at 5.11 Å, all at 9.04 Å and none at 9.42 Å", "energy_meV_per_magnetic_atom": -17.9}, {"order": "spins opposed in all of the Cu–Cu pairs at 2.52 Å, none at 5.11 Å, none at 9.04 Å and all at 9.42 Å", "energy_meV_per_magnetic_atom": -17.9}, {"order": "spins opposed in all of the Cu–Cu pairs at 2.52 Å, none at 5.11 Å, all at 9.04 Å and all at 9.42 Å", "energy_meV_per_magnetic_atom": -17.9}, {"order": "the ground state's order (spins opposed in all of the Cu–Cu pairs at 2.52 Å, all at 5.11 Å, all at 9.04 Å and all at 9.42 Å)", "energy_meV_per_magnetic_atom": -17.9}, {"order": "parallel spins", "energy_meV_per_magnetic_atom": 0}]}, "structure": {"cell": {"a": 7.239, "b": 9.514, "c": 9.935, "alpha": 84.28, "beta": 83.71, "gamma": 87.06}, "sites": [["Cu", "2i", 0.154, 0.4485, 0.0345], ["H", "2i", 0.1074, 0.9382, 0.6056], ["H", "2i", 0.2025, 0.1704, 0.355], ["H", "2i", 0.3019, 0.4876, 0.3099], ["H", "2i", 0.4467, 0.0761, 0.1859], ["H", "2i", 0.485, 0.301, 0.0315], ["H", "2i", 0.4915, 0.7026, 0.2602], ["H", "2i", 0.4776, 0.1426, 0.5558], ["H", "2i", 0.4856, 0.5803, 0.8808], ["C", "2i", 0.0004, 0.9744, 0.6803], ["C", "2i", 0.0365, 0.0819, 0.7564], ["C", "2i", 0.0645, 0.7326, 0.0827], ["C", "2i", 0.0972, 0.8609, 0.1499], ["C", "2i", 0.1738, 0.0836, 0.2986], ["C", "2i", 0.1587, 0.5686, 0.7634], ["C", "2i", 0.2353, 0.5242, 0.5179], ["C", "2i", 0.2484, 0.6079, 0.6229], ["C", "2i", 0.2695, 0.9225, 0.1345], ["C", "2i", 0.3106, 0.0327, 0.2044], ["C", "2i", 0.3189, 0.5563, 0.3876], ["C", "2i", 0.3547, 0.7262, 0.5917], ["C", "2i", 0.4221, 0.6771, 0.3612], ["C", "2i", 0.4411, 0.7638, 0.4633], ["O", "2i", 0.0126, 0.405, 0.2138], ["O", "2i", 0.0875, 0.2736, 0.9666], ["O", "2i", 0.1937, 0.6376, 0.0844], ["O", "2i", 0.2644, 0.5101, 0.848], ["O", "2i", 0.4183, 0.363, 0.093], ["F", "2i", 0.1394, 0.4058, 0.5472], ["F", "2i", 0.2054, 0.137, 0.7351], ["F", "2i", 0.3728, 0.8073, 0.6932], ["F", "2i", 0.4047, 0.8723, 0.0447]], "relaxed_in": "r²SCAN+rVV10", "starting_structure": "a measured one from the Crystallography Open Database"}, "ground_state": {"method": "r²SCAN+rVV10", "program": "dft", "energy_above_hull_meV_per_atom": 263}, "notes_on_the_results": {"notes": ["By their coarse meshes of k-points, the list's energies can be several meV off.", "Some of its opposed spins lie within one molecule or ion, so they may only be paired there, with no long-range order.", "Its volume ends 6% smaller than in the measured structure from which it began. The calculation leaves out thermal and zero-point expansion.", "Spins are opposed in all of the Cu–Cu pairs at 2.53 Å. The spins form alternating (1 −1 1) layers, 2.4 to 2.6 Å apart.", "This is the lowest state found from 17 collinear starts. The list's distances and energies, per Cu, are from rougher runs with fewer k-points, on the structure relaxed from parallel spins. With the two compared states relaxed and with the full k-points, this state lies 18.2 meV per Cu below parallel spins. The list leaves out further states, from −17.9 up."]}}